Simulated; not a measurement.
{"step": "TiCl2* + H* → TiCl* + HCl*", "face": "TiSi(210)", "about": "Part of a network of reactions for the thermal atomic layer deposition of TiSi on itself. The slab was cut from the crystal at rev-vdW-DF2's lattice (a = 6.520, b = 3.632, c = 4.994 Å), and is 8.2 Å thick, with its lowest 56% of atoms held and Si outermost. In rev-vdW-DF2 it had the lowest surface energy of 38 endings of 9 low-index faces that aren't polar, each in its smallest cell, at chemical potentials midway between those of the film's equilibria with its two neighbouring solids. In rev-vdW-DF2's tests of this slab with Cl, CO and an adatom, a finer k-mesh than the energies' moved an energy of adsorption by up to 0.005 eV (0.3%), a wider cell (where the site was the same) by 0.006 eV (0.4%), and more held layers by 0.03 eV (1.6%), where the percentages are of those energies' mean size.", "method": "Plane-wave PAW DFT in our DFT code. rev-vdW-DF2 made the structures and vibrations, from starts that learned potentials proposed, and r²SCAN+rVV10, optB88-vdW and RPBE are single points on those structures. optB88-vdW is close kin to rev-vdW-DF2, so their agreement shows little, and RPBE has no dispersion, so it binds large fragments too weakly. A star marks what is adsorbed. Each fragment is alone in its cell on a clean face, where a film that grows is crowded and rough. Energies are electronic, with no zero-point energy unless they say so. The slab is Ti32Si32, with its lowest 36 atoms held, in a cell of 0.97 nm² by 25 Å, with a dipole correction. Its k-mesh is 2×2 shifted for structures and 3×3 shifted for energies, which are extrapolated from a Gaussian smearing of 0.2 eV. Each energy had a search for lower electronic states. rev-vdW-DF2's also tested for a magnet, and the other methods have spin only where it found one. Wavenumbers are with the slab held still, so by the reduced mass the stretch of a bond to one of its atoms is too low, by up to about half where that atom is much the lighter. Reactants and products are each at their lowest found, and apart, from runs that aren't among those timed here. Atoms count as bonded within 1.22 times the sum of their covalent radii plus 0.1 Å, and hollows of different stacking aren't told apart.", "search": "The learned potential PET-MAD began 36 scans and 80 guesses with the bonds half made, and refined the lowest, which it also tried at 24 other places. Another learned potential climbed from 32 copies of the lowest tops. DFT tried 4 of the lowest paths, and a lower one may exist. Moves between sites and conformers are taken to be faster than the step. One calculator jumped between all these structures, which is the likely cause of any warning on its trajectory's energy.", "known_errors": ["Against 15 barriers of small molecules on Ru, Rh, Ir and NiAl, derived from measurements (three are those of functionals that match molecular beams, one of them RPBE), the mean absolute error was 0.41 eV (46% of the mean size) in rev-vdW-DF2, 0.50 (55%) in r²SCAN+rVV10, 0.35 (39%) in optB88-vdW and 0.16 (18%) in RPBE. On average rev-vdW-DF2 put the 7 from the gas 0.56 eV (77%) too low, the 5 splittings on the surface 0.29 eV (31%) too low and the 3 recombinations 0.28 eV (22%) too high. In rev-vdW-DF2, 29 differences between them of over 0.2 eV (0.87 on average) were 58% off, and 86% had the right sign. So rev-vdW-DF2 missed our pass mark (0.2 eV and 25%, with differences under 50% off and 85% right in sign). RPBE met it. Trends between faces are barely tested. No measured case had a halogen, a precursor or a large ligand, or was on Mo or a silicide.", "In all 26 whole reactions that were checked against tabulated enthalpies (of metal halides, carbonyls and RuO₄), all four methods put the way from the gaseous precursor to the film too far uphill, by a mean 1.6 to 1.9 eV a molecule (47% to 57% of the mean size). Their spread doesn't show this error, and how it's shared among the steps is unknown.", "A random 162 steps were searched again on PET-MAD alone, about three times as hard and from another seed. In rev-vdW-DF2 its top was over 0.1 eV lower (about 14% of a typical barrier) in 24, and that much higher in 11. Only 10 of the lower ones were converged saddles that lead to the products, and those were at most 0.5 eV lower.", "As a test of the program alone, VASP made r²SCAN+rVV10 single points on the same structures for 1099 steps of smaller fragments without spin. Its barriers differed from our DFT code's by a mean 0.004 eV (0.6% of their mean size), and by at most 0.03."], "outcome": "In DFT a rough band between a minimum of the reactants and one of the products showed no saddle above both, so the top is the highest minimum on it.", "top_above_the_reactants_eV": {"rev-vdW-DF2": 2.61, "r²SCAN+rVV10": 2.53, "optB88-vdW": 2.59, "RPBE": 2.36, "range": "0.25 eV, 10% of their mean size (0.08 eV without RPBE)"}, "reaction_energy_eV": {"rev-vdW-DF2": 2.37, "r²SCAN+rVV10": 2.29, "optB88-vdW": 2.37, "RPBE": 2.14, "range": "0.23 eV, 10% of their mean size (0.08 eV without RPBE)", "signs": "agree"}, "rates": {"about": "By transition-state theory, at kT/h over the highest in free energy of the top and the two sides, with no tunnelling, diffusion or count of equivalent paths. Where two fragments meet, a constant is per site, and is to be multiplied by both coverages. The adsorbate's atoms vibrate harmonically on a rigid slab, with imaginary modes and those under 50 cm⁻¹ raised to that, which understates the entropy of what is loosely bound.", "°C": [200, 300, 400], "forward": {"rev-vdW-DF2_zero_point_change_to_the_top_eV": -0.03, "rev-vdW-DF2_prefactor_over_the_top_at_300_°C_per_s": "3.0e+15", "log10_rate_constant_per_s": {"rev-vdW-DF2": [-12.2, -7.2, -3.6], "r²SCAN+rVV10": [-11.4, -6.5, -3.1], "optB88-vdW": [-12.0, -7.0, -3.5], "RPBE": [-9.6, -5.0, -1.8], "range": [2.6, 2.2, 1.8], "range_without_RPBE": [0.8, 0.7, 0.5]}}, "backward": {"rev-vdW-DF2_zero_point_change_to_the_top_eV": -0.04, "rev-vdW-DF2_prefactor_over_the_top_at_300_°C_per_s": "1.1e+14", "log10_rate_constant_per_s": {"rev-vdW-DF2": [11.8, 12.3, 12.7], "r²SCAN+rVV10": [11.7, 12.2, 12.6], "optB88-vdW": [12.0, 12.5, 12.8], "RPBE": [11.9, 12.4, 12.7], "range": [0.3, 0.3, 0.2], "range_without_RPBE": [0.3, 0.3, 0.2]}}}, "in_rev-vdW-DF2": {"apart": {"TiCl2*": "Ti to 2 Si and 3 Ti; Cl to 1 Ti (×2)", "H*": "H to 1 Si and 2 Ti", "TiCl*": "Ti to 2 Si and 3 Ti; Cl to 1 Ti", "HCl*": "Cl to 1 Ti"}, "along_the_path": {"before": {"eV_against_the_top_on_the_structures_mesh": -2.48, "parting_Ti1–Cl2_Å": 2.31, "forming_Cl2–H4_Å": 2.82, "bonded": "Ti to 2 Si and 3 Ti; Cl to 1 Ti (×2); H to 1 Si and 2 Ti"}, "top": {"eV_against_the_top_on_the_structures_mesh": 0.0, "parting_Ti1–Cl2_Å": 4.83, "forming_Cl2–H4_Å": 1.31, "bonded": "Ti to 3 Si and 2 Ti; Cl to 1 Ti (×2)"}, "after": {"eV_against_the_top_on_the_structures_mesh": 0.0, "parting_Ti1–Cl2_Å": 4.83, "forming_Cl2–H4_Å": 1.31, "bonded": "Ti to 3 Si and 2 Ti; Cl to 1 Ti (×2)"}}, "at_the_top": {"bonds_to_the_slab_Å": {"Ti1–Ti(s)": [2.48, 2.82], "Ti1–Si(s)": [2.67, 2.78, 2.82], "Cl2–Ti(s)": [2.82], "Cl3–Ti(s)": [2.56]}, "own_bonds_Å": {"Ti1–Cl3": 2.36, "Cl2–H4": 1.31}, "bader_charge_e": 0.27, "bader_charges_e": {"Ti1": 1.01, "Cl2": -0.34, "Cl3": -0.69, "H4": 0.3}, "work_function_eV": {"clean": 4.59, "with_it": 4.18}, "d_band_centre_of_the_bonded_atoms_when_clean_eV": 1.03, "moment_of_the_cell_μB": 1.4, "largest_move_of_a_slab_atom_Å": 0.19, "wavenumbers_cm-1": "183i 54 66 73 84 95 102 148 150 205 324 2557", "structure_Å": "Ti1 0.00 0.00 1.33; Cl2 3.58 -3.05 2.44; Cl3 1.13 1.82 2.32; H4 4.32 -3.99 1.90; Si(s) 1.66 -0.35 -0.73; Ti(s) -0.96 -0.40 -0.92; Ti(s) 1.11 2.07 -0.23; Si(s) -1.56 1.96 0.03; Si(s) 0.70 -2.39 0.10; Ti(s) 3.36 -2.39 -0.30"}}, "doubts": ["Some of these results are doubtful; see the notes after them."], "notes_on_the_results": {"doubts": ["The top has an imaginary mode, of 183i cm⁻¹, so a lower structure may lie near."]}, "run_times": ["a search for a fragment's poses with the learned potential PET-MAD (67 atoms): 349 s on 16 vCPUs (AMD EPYC).", "a search for a step's saddles with the learned potential PET-MAD (68 atoms): 2,287 s on 16 vCPUs (AMD EPYC).", "rev-vdW-DF2 search for a saddle and its ends in our DFT code, with the learned potential PET-MAD choosing the steps, 2 runs (68 atoms): 788 to 2,545 s each on 16 vCPUs (AMD EPYC).", "rev-vdW-DF2 relaxation of a slab in our DFT code (64 atoms): 52 s on 16 vCPUs (Intel Xeon).", "rev-vdW-DF2 single point on a slab in our DFT code, with a search for lower electronic states, 3 runs (64 to 68 atoms): 60 to 227 s each on 16 vCPUs (AMD EPYC, Intel Xeon).", "r²SCAN+rVV10 single point on a slab in our DFT code, with a search for lower electronic states, 2 runs (64 to 68 atoms): 346 to 477 s each on 16 vCPUs (Intel Xeon).", "optB88-vdW single point on a slab in our DFT code, with a search for lower electronic states, 2 runs (64 to 68 atoms): 72 to 165 s each on 16 vCPUs (AMD EPYC, Intel Xeon).", "RPBE single point on a slab in our DFT code, with a search for lower electronic states, 2 runs (64 to 68 atoms): 32 to 173 s each on 16 vCPUs (AMD EPYC, Intel Xeon).", "searches for saddles and their ends with a learned potential, and not DFT (68 atoms): 32 s on one shared H100.", "rev-vdW-DF2 force constants of an adsorbate by finite differences in our DFT code (68 atoms): 863 s on 16 vCPUs (Intel Xeon)."]}